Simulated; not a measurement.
{"material": "amorphous Hf₀.₆Al₀.₄O₁.₈ on AlGaAs₂", "family": "amorphous insulators on silicon, germanium and other cubic channels", "design": {"channel": "AlGaAs2", "host": "Hf", "guest": "Al", "share": 0.4, "nitrogen": 0}, "what": "one periodic stack of amorphous Hf₀.₆Al₀.₄O₁.₈ and AlGaAs₂(001), with two interfaces", "formula": "Al44Ga24Hf30As40O102", "method": "A stack is periodic, with two abrupt interfaces on AlGaAs₂(001), and has no native oxide, interlayer, hydrogen or fixed charge. Both of the channel's faces end in Al and Ga. The insulator has just enough extra anions to take the electrons of the faces' cut bonds. The channel is an unstrained, ordered cell of eight atoms, and not a random alloy. The insulator was melted and quenched between the faces by the learned potential PET-MAD, with every mass set to 25 u, under restraints that keep the channel whole, its back bonds free of anions, the anions apart and the film unpolarised. Then r²SCAN relaxed it for up to about eight steps at one k-point, with the channel's inner planes held, and lined up the two sides by the potentials at their atoms. The insulator's edges are medians over 6 cells of the glass alone, which PET-MAD quenched and r²SCAN relaxed. They are from PBE0 with 1/ε∞ of exact exchange, in one snapshot of PET-MAD's zero-point and 300 K vibrations. The channel's edges are HSE06's at r²SCAN's lattice, with the valence edge raised as spin–orbit coupling raises r²SCAN's. The code is our DFT code, but for the channel's lattice and spin–orbit shift and the glass's ε∞, which are VASP's.", "check_against_measurements": {"summary": "This method failed its check, against internal photoemission from one group on 12 channels and photoemission from seven groups on silicon. Between channels, a change in the insulator's conduction edge over the channel's valence edge was 0.68 eV off (root mean square), where 0.5 was allowed and predicting no change gives 0.70. A change of insulator was 0.69 eV off for electrons, against 0.64, and 0.87 for holes, against 0.92. Without silica, both were about twice as far off as predicting no change. Against internal photoemission, the conduction edges of insulators other than silica lay 0.5 eV too low on silicon, on average, and 0.5 eV too high on germanium. Barriers for holes were 0.7 eV too high on average, and Al₂O₃'s and HfO₂'s on silicon 0.9 to 2.3 eV too high. Nine of the alloy channels weren't compared, SiGe among them. The channel's gap, which the barrier for electrons subtracts, is unchecked, as are the density, the permittivity and the bonds.", "properties": {}}, "caveats": ["The potential feels no long-range field, and it sets where the ions near the interface end up, and so the interface's dipole. Melting eight pairs again in r²SCAN moved their mean barriers by up to 0.7 eV, and the standard errors leave that out.", "A stack has a gap if r²SCAN gives it over 0.3 eV at its one k-point. The others are averaged in, and the mean is unsound if they are the majority.", "By our own rule, a cell is partly crystallised if its cations' strongest Bragg peak is over half a perfect crystal's. Glassy ones have 0.15 to 0.4 of it, and some lie between.", "The hybrid's gaps of these glasses can miss those of real films by about 2 eV either way. Silica's is 9.9 eV against a measured 8.9 (Afanas'ev and Stesmans, 2000)."], "this_stack": {"electron_barrier_ev": 1.907, "hole_barrier_ev": 2.938, "r2scan_gap_at_one_k_point_ev": 1.966}, "mean_of_all_stacks": {"electron_barrier_ev": 1.613, "hole_barrier_ev": 3.233, "percent_with_a_gap": 100.0}, "partly_crystallised": false, "strongest_bragg_peak_of_the_cations": 0.259, "mean_atom_of_the_channel_faces": {"bonds_to_insulator_anions": 1.938, "bonds_to_insulator_cations": 0.062, "bonds_along_the_face": 0.0, "share_with_under_four_bonds": 0.062}, "largest_force_left_ev_angstrom": 0.359, "quench_ps": 14.1, "structure_from_learned_potential": {"lattice_angstrom": [[11.347, 0.0, 0.0], [0.0, 11.347, 0.0], [0.0, 0.0, 31.307]], "sites_fractional": [["Al", 0.0418, 0.0262, 0.4637], ["Ga", 0.2579, 0.2378, 0.4505], ["Al", 0.0257, 0.5025, 0.4573], ["Ga", 0.2316, 0.7033, 0.4543], ["Al", 0.5343, 0.0144, 0.458], ["Ga", 0.7502, 0.2109, 0.4487], ["Al", 0.4739, 0.4387, 0.455], ["Ga", 0.7494, 0.7243, 0.4352], ["As", 0.126, 0.3657, 0.4088], ["As", 0.3883, 0.113, 0.4086], ["As", 0.1263, 0.8671, 0.4132], ["As", 0.384, 0.6069, 0.4124], ["As", 0.6305, 0.3601, 0.4088], ["As", 0.8959, 0.1086, 0.4082], ["As", 0.6255, 0.8765, 0.4072], ["As", 0.8996, 0.6118, 0.4036], ["Al", 0.9999, 0.248, 0.3625], ["Ga", 0.2504, 0.9932, 0.3651], ["Al", 0.0066, 0.7562, 0.3619], ["Ga", 0.249, 0.4966, 0.3637], ["Al", 0.5002, 0.2464, 0.3622], ["Ga", 0.7551, 0.0001, 0.3624], ["Al", 0.4956, 0.7454, 0.364], ["Ga", 0.7503, 0.4946, 0.3632], ["As", 0.1246, 0.125, 0.3172], ["As", 0.3754, 0.375, 0.3172], ["As", 0.1246, 0.625, 0.3172], ["As", 0.3754, 0.875, 0.3172], ["As", 0.6246, 0.125, 0.3172], ["As", 0.8754, 0.375, 0.3172], ["As", 0.6246, 0.625, 0.3172], ["As", 0.8754, 0.875, 0.3172], ["Al", 0.0, 0.0, 0.2718], ["Ga", 0.25, 0.25, 0.2718], ["Al", 0.0, 0.5, 0.2718], ["Ga", 0.25, 0.75, 0.2718], ["Al", 0.5, 0.0, 0.2718], ["Ga", 0.75, 0.25, 0.2718], ["Al", 0.5, 0.5, 0.2718], ["Ga", 0.75, 0.75, 0.2718], ["As", 0.1246, 0.375, 0.2265], ["As", 0.3754, 0.125, 0.2265], ["As", 0.1246, 0.875, 0.2265], ["As", 0.3754, 0.625, 0.2265], ["As", 0.6246, 0.375, 0.2265], ["As", 0.8754, 0.125, 0.2265], ["As", 0.6246, 0.875, 0.2265], ["As", 0.8754, 0.625, 0.2265], ["Al", 0.0, 0.25, 0.1812], ["Ga", 0.25, 0.0, 0.1812], ["Al", 0.0, 0.75, 0.1812], ["Ga", 0.25, 0.5, 0.1812], ["Al", 0.5, 0.25, 0.1812], ["Ga", 0.75, 0.0, 0.1812], ["Al", 0.5, 0.75, 0.1812], ["Ga", 0.75, 0.5, 0.1812], ["As", 0.1246, 0.125, 0.1359], ["As", 0.3754, 0.375, 0.1359], ["As", 0.1246, 0.625, 0.1359], ["As", 0.3754, 0.875, 0.1359], ["As", 0.6246, 0.125, 0.1359], ["As", 0.8754, 0.375, 0.1359], ["As", 0.6246, 0.625, 0.1359], ["As", 0.8754, 0.875, 0.1359], ["Al", 0.9955, 0.0085, 0.0894], ["Ga", 0.2481, 0.2451, 0.0884], ["Al", 0.9901, 0.5068, 0.0904], ["Ga", 0.2504, 0.7495, 0.092], ["Al", 0.5017, 0.0051, 0.0879], ["Ga", 0.7494, 0.2516, 0.0861], ["Al", 0.4937, 0.5061, 0.0912], ["Ga", 0.7474, 0.7546, 0.0895], ["As", 0.1003, 0.3638, 0.0492], ["As", 0.3872, 0.1326, 0.0377], ["As", 0.1401, 0.8893, 0.0504], ["As", 0.3667, 0.6268, 0.0439], ["As", 0.6165, 0.3941, 0.0439], ["As", 0.8719, 0.1215, 0.0382], ["As", 0.6163, 0.8727, 0.0409], ["As", 0.8752, 0.6396, 0.0419], ["Al", 0.9875, 0.2586, 0.9893], ["Ga", 0.2879, 0.9687, 0.9988], ["Al", 0.0089, 0.7833, 0.0048], ["Ga", 0.2345, 0.4842, 0.0104], ["Al", 0.474, 0.3037, 0.9933], ["Ga", 0.7675, 0.9603, 0.9934], ["Al", 0.4857, 0.7495, 0.9931], ["Ga", 0.7012, 0.5609, 0.0009], ["O", 0.6061, 0.5609, 0.8041], ["O", 0.6668, 0.6262, 0.4663], ["O", 0.1407, 0.8157, 0.7513], ["O", 0.1851, 0.5465, 0.7317], ["O", 0.7887, 0.8602, 0.6497], ["O", 0.546, 0.4454, 0.5938], ["O", 0.6044, 0.669, 0.6287], ["O", 0.9259, 0.5349, 0.8753], ["O", 0.7333, 0.5458, 0.548], ["O", 0.9789, 0.9528, 0.5079], ["Hf", 0.0299, 0.4216, 0.8329], ["Hf", 0.6049, 0.4792, 0.7476], ["O", 0.7271, 0.2129, 0.8791], ["O", 0.4822, 0.2687, 0.8416], ["Hf", 0.0635, 0.618, 0.9178], ["O", 0.3983, 0.9358, 0.7421], ["O", 0.3414, 0.4999, 0.5575], ["O", 0.9619, 0.5118, 0.5738], ["Hf", 0.3169, 0.2114, 0.827], ["Al", 0.7578, 0.4072, 0.6819], ["Al", 0.4975, 0.9653, 0.8055], ["O", 0.6757, 0.3037, 0.7773], ["O", 0.2975, 0.7335, 0.6962], ["O", 0.9777, 0.3186, 0.6137], ["O", 0.1018, 0.7081, 0.656], ["O", 0.5918, 0.9985, 0.8512], ["O", 0.9429, 0.0528, 0.62], ["O", 0.9642, 0.1562, 0.7714], ["Hf", 0.8001, 0.1935, 0.7501], ["O", 0.4175, 0.1024, 0.6843], ["O", 0.11, 0.3206, 0.7297], ["Al", 0.6996, 0.4324, 0.5867], ["Hf", 0.4602, 0.6298, 0.5949], ["O", 0.6015, 0.0696, 0.6426], ["O", 0.6141, 0.3579, 0.6863], ["Al", 0.1399, 0.1197, 0.9219], ["O", 0.7472, 0.5401, 0.7111], ["O", 0.3387, 0.374, 0.9789], ["O", 0.3545, 0.7658, 0.597], ["Hf", 0.4379, 0.3523, 0.5475], ["O", 0.5617, 0.206, 0.5445], ["O", 0.9267, 0.7021, 0.5097], ["O", 0.9311, 0.4519, 0.4978], ["O", 0.2427, 0.7934, 0.5038], ["O", 0.1231, 0.3333, 0.5399], ["O", 0.109, 0.7369, 0.9658], ["Al", 0.9325, 0.5182, 0.6304], ["Hf", 0.7229, 0.3276, 0.9275], ["O", 0.6835, 0.7509, 0.867], ["O", 0.7842, 0.1039, 0.8054], ["Hf", 0.5693, 0.022, 0.7095], ["O", 0.7662, 0.5016, 0.95], ["O", 0.0577, 0.1506, 0.6864], ["O", 0.572, 0.0699, 0.7716], ["O", 0.8632, 0.3256, 0.7106], ["Hf", 0.2798, 0.3888, 0.7543], ["O", 0.1481, 0.4757, 0.8797], ["O", 0.3376, 0.1986, 0.537], ["O", 0.7688, 0.0464, 0.5681], ["O", 0.561, 0.6409, 0.7199], ["Hf", 0.9409, 0.1005, 0.8403], ["Al", 0.5742, 0.7003, 0.8299], ["O", 0.0205, 0.4763, 0.6762], ["O", 0.1357, 0.4943, 0.96], ["O", 0.1707, 0.4628, 0.6173], ["Hf", 0.7759, 0.6017, 0.8984], ["O", 0.5164, 0.6895, 0.5388], ["O", 0.9222, 0.8965, 0.9816], ["O", 0.7606, 0.298, 0.5716], ["O", 0.1139, 0.2383, 0.9565], ["O", 0.4639, 0.6349, 0.8608], ["O", 0.1401, 0.5823, 0.482], ["O", 0.1934, 0.9667, 0.5558], ["O", 0.1805, 0.325, 0.8096], ["Hf", 0.2866, 0.609, 0.847], ["O", 0.2453, 0.6531, 0.9081], ["Hf", 0.215, 0.9246, 0.8018], ["Al", 0.3035, 0.0312, 0.7124], ["Al", 0.6126, 0.5922, 0.5149], ["O", 0.0061, 0.058, 0.904], ["O", 0.3569, 0.0327, 0.8203], ["Al", 0.4552, 0.0977, 0.5398], ["O", 0.4224, 0.0179, 0.586], ["O", 0.3503, 0.2344, 0.7654], ["O", 0.821, 0.234, 0.5012], ["Al", 0.0811, 0.0343, 0.6505], ["Hf", 0.164, 0.5084, 0.5559], ["O", 0.1979, 0.0619, 0.7518], ["O", 0.5721, 0.2814, 0.9519], ["Hf", 0.4375, 0.7573, 0.7359], ["O", 0.6478, 0.1037, 0.4774], ["Hf", 0.3404, 0.8727, 0.5495], ["O", 0.9666, 0.2691, 0.8515], ["O", 0.2364, 0.2086, 0.8889], ["O", 0.3728, 0.8389, 0.9675], ["O", 0.4263, 0.2626, 0.6158], ["Hf", 0.06, 0.7943, 0.5324], ["O", 0.0193, 0.8996, 0.6733], ["O", 0.071, 0.8045, 0.891], ["O", 0.8727, 0.6608, 0.6452], ["O", 0.743, 0.9333, 0.9328], ["O", 0.3727, 0.4365, 0.8942], ["Hf", 0.6361, 0.1755, 0.8291], ["Hf", 0.2101, 0.574, 0.6682], ["Al", 0.4559, 0.1137, 0.629], ["O", 0.3661, 0.3448, 0.4775], ["O", 0.2145, 0.9958, 0.9435], ["Hf", 0.6994, 0.7052, 0.6759], ["Al", 0.1818, 0.6691, 0.766], ["Hf", 0.9321, 0.8927, 0.9159], ["O", 0.7875, 0.4556, 0.6315], ["O", 0.0921, 0.0142, 0.8262], ["Al", 0.1571, 0.8268, 0.6908], ["O", 0.9537, 0.4618, 0.7787], ["O", 0.3286, 0.6999, 0.7835], ["Al", 0.9871, 0.4191, 0.7282], ["Al", 0.7143, 0.1733, 0.5373], ["O", 0.2219, 0.964, 0.6716], ["O", 0.9924, 0.1458, 0.548], ["O", 0.8471, 0.9412, 0.8609], ["O", 0.132, 0.6103, 0.8142], ["O", 0.1538, 0.1283, 0.4799], ["Hf", 0.1701, 0.1476, 0.551], ["Hf", 0.2326, 0.3704, 0.9244], ["O", 0.4426, 0.4386, 0.7286], ["O", 0.3826, 0.5482, 0.6476], ["O", 0.7473, 0.0811, 0.7038], ["O", 0.4513, 0.9768, 0.5045], ["O", 0.2765, 0.3627, 0.6819], ["Hf", 0.1126, 0.3014, 0.6521], ["O", 0.3611, 0.4711, 0.8092], ["O", 0.8919, 0.7096, 0.9262], ["O", 0.8667, 0.2874, 0.9582], ["Al", 0.9256, 0.0066, 0.5624], ["O", 0.5316, 0.8146, 0.7953], ["Al", 0.9535, 0.7944, 0.6384], ["Hf", 0.7758, 0.0265, 0.6379], ["Al", 0.8793, 0.5709, 0.5305], ["O", 0.1672, 0.156, 0.6162], ["Hf", 0.4458, 0.3892, 0.6621], ["Hf", 0.5015, 0.4532, 0.8534], ["Hf", 0.2358, 0.8259, 0.9164], ["Al", 0.0891, 0.1674, 0.7408], ["O", 0.596, 0.6594, 0.972], ["O", 0.5906, 0.8526, 0.7011], ["O", 0.2765, 0.8261, 0.8533], ["O", 0.5399, 0.4547, 0.5062], ["O", 0.9657, 0.8544, 0.5834], ["O", 0.1329, 0.674, 0.5678], ["Al", 0.7002, 0.9114, 0.8784], ["O", 0.664, 0.4564, 0.8805], ["Hf", 0.9387, 0.3153, 0.5493]]}, "structure_after_r2scan": {"lattice_angstrom": [[11.347, 0.0, 0.0], [0.0, 11.347, 0.0], [0.0, 0.0, 31.307]], "sites_fractional": [["Al", 0.038, 0.0389, 0.465], ["Ga", 0.255, 0.2445, 0.451], ["Al", 0.0229, 0.512, 0.4573], ["Ga", 0.2263, 0.7126, 0.4568], ["Al", 0.5327, 0.0253, 0.4611], ["Ga", 0.7478, 0.2205, 0.4497], ["Al", 0.4696, 0.4501, 0.4517], ["Ga", 0.7644, 0.7387, 0.439], ["As", 0.1243, 0.3717, 0.4094], ["As", 0.3872, 0.1178, 0.4099], ["As", 0.1238, 0.8738, 0.4147], ["As", 0.3786, 0.6174, 0.4126], ["As", 0.6298, 0.3662, 0.4088], ["As", 0.8926, 0.1154, 0.4095], ["As", 0.6253, 0.8783, 0.4112], ["As", 0.8989, 0.6178, 0.4026], ["Al", 0.0006, 0.2502, 0.3627], ["Ga", 0.2513, 0.9951, 0.3654], ["Al", 0.0091, 0.7602, 0.3617], ["Ga", 0.2492, 0.499, 0.3636], ["Al", 0.5009, 0.2482, 0.3624], ["Ga", 0.7551, 0.0006, 0.3633], ["Al", 0.4984, 0.7484, 0.3644], ["Ga", 0.751, 0.4979, 0.3625], ["As", 0.1246, 0.125, 0.3172], ["As", 0.3754, 0.375, 0.3172], ["As", 0.1246, 0.625, 0.3172], ["As", 0.3754, 0.875, 0.3172], ["As", 0.6246, 0.125, 0.3172], ["As", 0.8754, 0.375, 0.3172], ["As", 0.6246, 0.625, 0.3172], ["As", 0.8754, 0.875, 0.3172], ["Al", 0.0, 0.0, 0.2718], ["Ga", 0.25, 0.25, 0.2718], ["Al", 0.0, 0.5, 0.2718], ["Ga", 0.25, 0.75, 0.2718], ["Al", 0.5, 0.0, 0.2718], ["Ga", 0.75, 0.25, 0.2718], ["Al", 0.5, 0.5, 0.2718], ["Ga", 0.75, 0.75, 0.2718], ["As", 0.1246, 0.375, 0.2265], ["As", 0.3754, 0.125, 0.2265], ["As", 0.1246, 0.875, 0.2265], ["As", 0.3754, 0.625, 0.2265], ["As", 0.6246, 0.375, 0.2265], ["As", 0.8754, 0.125, 0.2265], ["As", 0.6246, 0.875, 0.2265], ["As", 0.8754, 0.625, 0.2265], ["Al", 0.0, 0.25, 0.1812], ["Ga", 0.25, 0.0, 0.1812], ["Al", 0.0, 0.75, 0.1812], ["Ga", 0.25, 0.5, 0.1812], ["Al", 0.5, 0.25, 0.1812], ["Ga", 0.75, 0.0, 0.1812], ["Al", 0.5, 0.75, 0.1812], ["Ga", 0.75, 0.5, 0.1812], ["As", 0.1246, 0.125, 0.1359], ["As", 0.3754, 0.375, 0.1359], ["As", 0.1246, 0.625, 0.1359], ["As", 0.3754, 0.875, 0.1359], ["As", 0.6246, 0.125, 0.1359], ["As", 0.8754, 0.375, 0.1359], ["As", 0.6246, 0.625, 0.1359], ["As", 0.8754, 0.875, 0.1359], ["Al", 0.9962, 0.0076, 0.0888], ["Ga", 0.248, 0.2456, 0.0882], ["Al", 0.9904, 0.5057, 0.0903], ["Ga", 0.2479, 0.7517, 0.0913], ["Al", 0.4989, 0.0063, 0.0881], ["Ga", 0.7501, 0.2514, 0.0863], ["Al", 0.4937, 0.5058, 0.0906], ["Ga", 0.742, 0.756, 0.091], ["As", 0.1021, 0.3645, 0.0481], ["As", 0.385, 0.1315, 0.0368], ["As", 0.1359, 0.8872, 0.0475], ["As", 0.3651, 0.6268, 0.0438], ["As", 0.6171, 0.3904, 0.0438], ["As", 0.8707, 0.1211, 0.0378], ["As", 0.6117, 0.8721, 0.0423], ["As", 0.8624, 0.6345, 0.0452], ["Al", 0.9914, 0.2568, 0.9895], ["Ga", 0.2847, 0.9695, 0.9965], ["Al", 0.9906, 0.7742, 0.0085], ["Ga", 0.2376, 0.4842, 0.0087], ["Al", 0.4815, 0.2982, 0.9923], ["Ga", 0.76, 0.9601, 0.9947], ["Al", 0.483, 0.7492, 0.9938], ["Ga", 0.6972, 0.5564, 0.0002], ["O", 0.5965, 0.5622, 0.804], ["O", 0.7243, 0.6513, 0.4842], ["O", 0.134, 0.8193, 0.7569], ["O", 0.1753, 0.5568, 0.7322], ["O", 0.7794, 0.8772, 0.6533], ["O", 0.5316, 0.4557, 0.5942], ["O", 0.5927, 0.6835, 0.6295], ["O", 0.9288, 0.5339, 0.8775], ["O", 0.7208, 0.5525, 0.552], ["O", 0.9751, 0.9723, 0.5103], ["Hf", 0.0223, 0.4249, 0.8334], ["Hf", 0.5896, 0.4967, 0.7443], ["O", 0.7385, 0.1934, 0.8779], ["O", 0.4852, 0.2626, 0.8426], ["Hf", 0.0654, 0.6242, 0.9189], ["O", 0.363, 0.9423, 0.7549], ["O", 0.3298, 0.514, 0.5575], ["O", 0.9478, 0.5317, 0.5692], ["Hf", 0.3102, 0.2353, 0.8259], ["Al", 0.7513, 0.4297, 0.6824], ["Al", 0.4659, 0.9674, 0.8066], ["O", 0.6639, 0.3056, 0.7801], ["O", 0.2858, 0.7511, 0.699], ["O", 0.9623, 0.3514, 0.6151], ["O", 0.0942, 0.7324, 0.6583], ["O", 0.5748, 0.9934, 0.8532], ["O", 0.9388, 0.0685, 0.6222], ["O", 0.9522, 0.1952, 0.7782], ["Hf", 0.793, 0.2146, 0.7519], ["O", 0.4203, 0.0951, 0.6897], ["O", 0.0942, 0.3413, 0.727], ["Al", 0.6868, 0.4413, 0.5888], ["Hf", 0.4484, 0.6469, 0.595], ["O", 0.5974, 0.076, 0.6443], ["O", 0.6069, 0.3813, 0.6866], ["Al", 0.1345, 0.1195, 0.9191], ["O", 0.7385, 0.5618, 0.7121], ["O", 0.3475, 0.3701, 0.978], ["O", 0.3504, 0.7866, 0.5984], ["Hf", 0.4292, 0.3741, 0.5424], ["O", 0.5527, 0.2271, 0.5438], ["O", 0.9364, 0.7182, 0.5089], ["O", 0.9183, 0.4672, 0.495], ["O", 0.2382, 0.8064, 0.5056], ["O", 0.1112, 0.3506, 0.5409], ["O", 0.0744, 0.6894, 0.9755], ["Al", 0.9248, 0.5286, 0.6269], ["Hf", 0.7318, 0.3208, 0.9248], ["O", 0.6693, 0.7473, 0.8682], ["O", 0.7752, 0.0995, 0.8017], ["Hf", 0.5762, 0.0312, 0.7119], ["O", 0.7612, 0.5014, 0.9485], ["O", 0.0369, 0.1705, 0.69], ["O", 0.554, 0.0684, 0.7742], ["O", 0.8526, 0.3486, 0.7122], ["Hf", 0.2672, 0.3925, 0.7482], ["O", 0.152, 0.4644, 0.8788], ["O", 0.3275, 0.2208, 0.5404], ["O", 0.7627, 0.0615, 0.5695], ["O", 0.5421, 0.6503, 0.7192], ["Hf", 0.9171, 0.1142, 0.8445], ["Al", 0.5588, 0.7, 0.8309], ["O", 0.0071, 0.5016, 0.6771], ["O", 0.1496, 0.4887, 0.9571], ["O", 0.152, 0.4861, 0.6177], ["Hf", 0.7751, 0.6014, 0.8971], ["O", 0.5074, 0.7044, 0.5384], ["O", 0.9106, 0.8889, 0.9831], ["O", 0.7515, 0.3081, 0.5743], ["O", 0.1181, 0.2343, 0.9566], ["O", 0.4559, 0.6198, 0.8608], ["O", 0.1408, 0.585, 0.4836], ["O", 0.1882, 0.9854, 0.5574], ["O", 0.1641, 0.3281, 0.8041], ["Hf", 0.2838, 0.5716, 0.8489], ["O", 0.242, 0.662, 0.904], ["Hf", 0.1924, 0.9468, 0.8022], ["Al", 0.2974, 0.0707, 0.7247], ["Al", 0.6101, 0.6098, 0.5173], ["O", 0.9926, 0.0648, 0.9079], ["O", 0.34, 0.0617, 0.8223], ["Al", 0.4449, 0.1191, 0.5435], ["O", 0.4151, 0.0332, 0.5885], ["O", 0.3213, 0.2217, 0.7541], ["O", 0.8116, 0.2533, 0.5025], ["Al", 0.0729, 0.0533, 0.6561], ["Hf", 0.1499, 0.5286, 0.5553], ["O", 0.1643, 0.0747, 0.7573], ["O", 0.5827, 0.2778, 0.9511], ["Hf", 0.4226, 0.7684, 0.7394], ["O", 0.648, 0.1131, 0.48], ["Hf", 0.3353, 0.8918, 0.5504], ["O", 0.9587, 0.2795, 0.8581], ["O", 0.2274, 0.2097, 0.8848], ["O", 0.3732, 0.8398, 0.9665], ["O", 0.4224, 0.2642, 0.6229], ["Hf", 0.0566, 0.814, 0.5353], ["O", 0.0114, 0.917, 0.677], ["O", 0.0795, 0.8168, 0.9031], ["O", 0.8657, 0.6771, 0.6443], ["O", 0.7308, 0.9338, 0.935], ["O", 0.372, 0.4286, 0.8898], ["Hf", 0.6287, 0.159, 0.83], ["Hf", 0.1954, 0.5942, 0.6684], ["Al", 0.4492, 0.1165, 0.6343], ["O", 0.367, 0.3539, 0.4762], ["O", 0.2191, 0.0009, 0.9406], ["Hf", 0.6927, 0.7206, 0.6753], ["Al", 0.1796, 0.6725, 0.77], ["Hf", 0.9215, 0.8987, 0.9172], ["O", 0.7752, 0.4763, 0.632], ["O", 0.0621, 0.0176, 0.8305], ["Al", 0.1516, 0.8494, 0.6956], ["O", 0.944, 0.4763, 0.7806], ["O", 0.3311, 0.6751, 0.7841], ["Al", 0.9754, 0.4447, 0.7288], ["Al", 0.7058, 0.1871, 0.538], ["O", 0.2122, 0.995, 0.682], ["O", 0.9819, 0.1671, 0.5509], ["O", 0.8322, 0.943, 0.8633], ["O", 0.1311, 0.6074, 0.8177], ["O", 0.1489, 0.1416, 0.4818], ["Hf", 0.1583, 0.1677, 0.553], ["Hf", 0.2369, 0.3623, 0.925], ["O", 0.4293, 0.4433, 0.7263], ["O", 0.3676, 0.5647, 0.6466], ["O", 0.7449, 0.1001, 0.705], ["O", 0.4456, 0.9976, 0.5076], ["O", 0.2631, 0.377, 0.6791], ["Hf", 0.0961, 0.3197, 0.6535], ["O", 0.3598, 0.4326, 0.8075], ["O", 0.885, 0.7178, 0.9203], ["O", 0.8701, 0.2901, 0.959], ["Al", 0.9198, 0.0248, 0.5642], ["O", 0.5146, 0.8172, 0.7983], ["Al", 0.9502, 0.8096, 0.6406], ["Hf", 0.7714, 0.0427, 0.6387], ["Al", 0.8546, 0.5933, 0.5234], ["O", 0.1528, 0.1756, 0.619], ["Hf", 0.4365, 0.4043, 0.6598], ["Hf", 0.5133, 0.4427, 0.8505], ["Hf", 0.2524, 0.838, 0.91], ["Al", 0.0715, 0.1926, 0.7447], ["O", 0.5925, 0.6581, 0.9737], ["O", 0.5793, 0.8615, 0.7061], ["O", 0.2836, 0.8589, 0.85], ["O", 0.5329, 0.48, 0.5022], ["O", 0.9595, 0.8724, 0.5859], ["O", 0.1294, 0.6934, 0.5709], ["Al", 0.6866, 0.9074, 0.8804], ["O", 0.6722, 0.4452, 0.8775], ["Hf", 0.9259, 0.3386, 0.5483]]}, "definitions": "The barrier for holes is the channel's valence edge less the insulator's, and that for electrons is the insulator's conduction edge less the channel's. By our own rule, the glass's valence edge passes over one filled level for every 20 anions, which in oxides usually puts it 0.2 to 0.7 eV under the highest, and with nitrogen can put it further. Its conduction edge passes over up to as many empty levels that are spread over fewer than ten atoms.", "run_times": ["r²SCAN and HSE06 on the channel's crystal in our DFT code (8 atoms): 41 s on 16 vCPUs (AMD EPYC).", "melt, quench and vibrations of the glass with PET-MAD, 6 runs (112 atoms): 1,629 to 2,533 s each on 4 vCPUs (AMD EPYC).", "r²SCAN relaxation of the glass in our DFT code, 6 runs (112 atoms): 223 to 724 s each on 16 vCPUs (AMD EPYC, Intel Xeon).", "levels of the glass in our DFT code, once with HSE06 and twice with dielectric-dependent PBE0, 6 runs (112 atoms): 414 to 774 s each on 16 vCPUs (AMD EPYC, Intel Xeon).", "melt and quench of the insulator on the channel with PET-MAD, 10 runs (240 atoms): 598 to 1,535 s each on 16 vCPUs (AMD EPYC, Intel Xeon).", "r²SCAN relaxation of the stack in our DFT code, 10 runs (240 atoms): 207 to 866 s each on 16 vCPUs (AMD EPYC, Intel Xeon)."]}